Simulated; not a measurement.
{"material": "GdSi on Ga₂AsSb(001)", "family": "semiconductors under one contact", "design": {"semiconductor": "Ga2AsSb", "face": "(001)", "contact": "GdSi"}, "name": "GdSi on Ga₂AsSb(001)", "semiconductor": "Ga2AsSb", "semiconductor_face": "(001)", "contact": "GdSi", "contact_structure": "FeB type", "contact_space_group": "Pnma", "spin": "none, so any magnetic order is left out", "terminating_element": null, "segregated_element": null, "method": "Periodic cells of alternating semiconductor and contact, each with two interfaces and its own orientation of the contact, which takes the strain. The learned potential PET-MAD chose each cell's endings and arrangement. Our DFT code then relaxed all but the semiconductor's middle in r²SCAN (PAW, 480 eV). A barrier joins r²SCAN's Fermi level to the bulk's HSE06 band edges through the electrostatic potential in that middle, with spin–orbit coupling in the valence edge. It and the interface energy are means of the cell's two interfaces. The interface energy is against the bulk semiconductor and the strained contact, whose strain energy is the learned potential's, at the chemical potentials given, which are in the middle of any range that is left free, and against the pure element for any added atoms. That with no reservoir has each cell at the potentials that favour it least, of those that the two crystals allow with the difference between the two mixed elements held as given. A relaxation has settled once its forces are under 0.12 eV/Å and the next step promises under 0.03 eV, or once they are under 0.35 eV/Å and two steps have gained under 0.03 eV.", "check_against_measurements": {"summary": "The calculated electron barriers were compared with 84 published values, for cleanly laid metals and a few silicides on 16 semiconductors, and their difference between two semiconductors under one contact was 0.42 eV off (root mean square), or 0.38 eV without two partly finished cases. Diamond, SiC, GaN and ZnO were then set aside, as their barriers had been 0.6 to 1.2 eV off in separate checks of changing the contact, and on the other eleven it was 0.30 eV off, against 0.58 eV for predicting none, with barriers that were 0.16 eV too low on average, and nearly 0.4 eV on ZnS, ZnTe and CdTe. The difference between two contacts on one III–V crystal was worse than predicting none, and so was that between two nitrides or other such compounds on Si or Ge. On Ge, counting a later comparison, six of the seven contacts that were calculated under 0.35 eV measure 0.49 to 0.60. The ordered alloys, InAs, GaSb, AlSb, AlP, BP, BAs, BeTe, CdSe, the polar faces of CdS, compound contacts on any of these but Si and Ge, hole barriers, interface energies and the effect of changing the face are unchecked.", "properties": {"electron barrier": {"bar": "missed, with an error in a change of 0.42 eV, against a bar of 0.40 and 1.50 for predicting no change, once two partly finished cases are counted", "least_change_taken_as_resolved": "0.45 eV"}}, "failed": {"a barrier's change between two contacts on one III–V crystal": "an error in a change of 0.22 eV, against a bar of 0.40 and 0.17 for predicting no change", "a barrier's change between two nitrides or other such compounds on Si or Ge": "an error in a change of 0.36 eV, against a bar of 0.40 and 0.26 for predicting no change"}}, "known_limit": "Where our DFT code holds a lanthanide's 4f shell in the core, it uses pslibrary's PAW files with an added f projector. That projector was set by agreement with VASP, so a repeat in VASP isn't wholly independent.", "notes": ["arsenic's chemical potential is against its layers as r²SCAN relaxed them, which lie much further apart than in grey arsenic", "the 4f electrons of Gd are held in the core, as for a trivalent atom", "every interface is clean and at 0 K; the search lets the outer 3 to 4 Å of each crystal mix, which for a reactive metal can take up most or all of the contact, as that may be only 11 Å thick", "the search is short and can miss the lowest arrangement, and the barriers have no image lowering or band bending", "the k-mesh is shifted to leave out the zone's centre, so states at a band's very edge aren't sampled; a negative barrier means that the Fermi level lies in the band, and its size is rough", "VASP supplied the band edges' small steps from the k-mesh to the true extrema, and the spin–orbit shift", "the learned potential was given Y in place of Gd", "the two mixed elements' chemical potentials differ as the energies of formation of GaAs and GaSb do, or as nearly as the contact allows", "Ga₂AsSb is an ordered crystal, which stands for the alloy with equal parts", "a parent compound's calculated gap is 0.2 to 0.4 eV too narrow, so this crystal's is probably narrower than the real alloy's"], "caution": "Some of these results are doubtful; see the notes after them.", "electron_barrier_eV": 0.06, "hole_barrier_eV": 0.35, "hse06_band_gap_eV": 0.41, "interface_energy_J_per_m2": -0.14, "interface_energy_with_no_reservoir_J_per_m2": 0.8, "values_are": "means over the cells", "cells_without_a_result": 0, "barrier_standard_error_eV": 0.18, "barrier_standard_error_is": "from the difference between a cell's two interfaces", "chemical_potentials_against_the_elements_eV": {"Ga": -0.2, "As": -0.63, "Sb": -0.2, "Gd": -0.91, "Si": -0.91}, "cells": [{"contact_face": "(100)", "contact_strains_percent": [-2.7, -3.2], "area_angstrom2": 104.6, "formula": "As30Ga47Gd43Sb24Si30", "electron_barrier_eV": 0.16, "hole_barrier_eV": 0.25, "interface_energy_J_per_m2": -0.12, "rough_electron_barriers_at_the_semiconductors_upper_and_lower_faces_from_the_field_in_its_middle_eV": [0.41, -0.09], "depth_of_the_deepest_atom_whose_bonding_differs_from_the_bulks_angstrom": 4.5, "k_mesh": [4, 2, 1], "largest_force_eV_per_angstrom": 0.073, "relaxation_settled": true, "thickest_mixed_layer_angstrom": 3.5, "contact_atoms": 73, "contact_atoms_over_3.6_angstrom_from_the_semiconductors": 46, "structure_from_the_learned_potential": {"lattice_angstrom": [[4.176, 8.351, 0.0], [-8.351, 8.351, 0.0], [3.637, 2.708, 40.196]], "species": ["Si", "Si", "Si", "Si", "Si", "Si", "Si", "Si", "Si", "Si", "Gd", "Gd", "Gd", "Gd", "Gd", "Ga", "Gd", "As", "Gd", "As", "As", "As", "As", "As", "Gd", "Gd", "Ga", "Gd", "Ga", "Ga", "Gd", "Ga", "Sb", "Sb", "Sb", "Sb", "Sb", "Sb", "Ga", "Ga", "Ga", "Ga", "Ga", "Ga", "As", "As", "As", "As", "As", "As", "Ga", "Ga", "Ga", "Ga", "Ga", "Ga", "Sb", "Sb", "Sb", "Sb", "Sb", "Sb", "Ga", "Ga", "Ga", "Ga", "Ga", "Ga", "As", "As", "As", "As", "As", "As", "Ga", "Ga", "Ga", "Ga", "Ga", "Ga", "Sb", "Sb", "Sb", "Sb", "Sb", "Sb", "Ga", "Ga", "Ga", "Ga", "Ga", "Ga", "As", "As", "As", "As", "As", "As", "Ga", "Ga", "Ga", "Ga", "Ga", "Ga", "Sb", "Sb", "Sb", "Sb", "Sb", "Sb", "Ga", "Ga", "Ga", "Gd", "Ga", "Ga", "Ga", "As", "Gd", "As", "As", "As", "As", "As", "Gd", "Gd", "Gd", "Gd", "Gd", "Gd", "Gd", "Gd", "Gd", "Gd", "Si", "Si", "Si", "Si", "Si", "Si", "Si", "Si", "Si", "Si", "Gd", "Gd", "Gd", "Gd", "Gd", "Gd", "Gd", "Gd", "Gd", "Gd", "Si", "Si", "Si", "Si", "Si", "Si", "Si", "Si", "Si", "Si", "Gd", "Gd", "Gd", "Gd", "Gd", "Gd", "Gd", "Gd", "Gd", "Gd"], "cartesian_positions_angstrom": [[-0.186, 7.757, -17.644], [-0.956, 1.162, -17.603], [-6.083, 11.212, -17.59], [-2.64, 12.855, -17.634], [-3.478, 6.077, -17.493], [-5.774, 6.544, -17.034], [-2.58, 8.251, -16.963], [0.894, 9.946, -17.057], [-4.92, 13.274, -16.853], [0.036, 3.204, -16.762], [2.09, 7.458, -15.89], [-3.737, 10.757, -16.022], [-7.018, 8.906, -15.781], [-1.168, 5.795, -15.506], [-0.424, 12.391, -15.714], [-0.776, 9.022, -15.388], [-3.469, 8.156, -13.999], [1.219, 5.632, -13.958], [-4.268, 13.563, -13.789], [-2.141, 11.005, -13.739], [-5.517, 10.311, -13.75], [-5.809, 6.422, -14.151], [-0.609, 0.112, -13.692], [-2.557, 3.883, -13.664], [0.133, 2.997, -13.528], [0.97, 9.542, -13.029], [-1.964, 6.542, -12.166], [-6.606, 8.201, -11.984], [-2.006, 9.448, -11.672], [1.874, 5.378, -11.559], [-0.792, 12.857, -12.139], [-6.089, 11.258, -11.376], [-0.236, 2.082, -10.47], [-4.068, 14.408, -10.522], [-4.156, 6.598, -10.29], [0.161, 10.42, -10.232], [-3.971, 10.444, -10.125], [-0.158, 6.24, -10.223], [4.156, 8.283, -8.872], [-0.046, 4.092, -8.69], [-4.189, 4.337, -8.734], [-4.093, 12.575, -8.604], [-0.003, 8.335, -8.598], [-4.173, 8.445, -8.461], [-2.036, 12.581, -7.256], [-6.346, 8.359, -7.305], [-6.265, 12.527, -7.336], [2.134, 8.31, -7.336], [-2.116, 4.164, -7.309], [-2.062, 8.363, -7.194], [-2.077, 10.478, -5.88], [-6.267, 6.3, -5.89], [-6.275, 10.459, -5.92], [2.09, 6.244, -5.92], [2.084, 10.421, -5.93], [-2.084, 6.236, -5.889], [0.0, 10.439, -4.326], [-4.176, 6.264, -4.326], [-4.176, 10.439, -4.326], [-4.176, 14.615, -4.326], [0.0, 2.088, -4.326], [0.0, 6.264, -4.326], [-4.176, 4.176, -2.748], [-4.176, 8.351, -2.748], [-4.176, 12.527, -2.748], [0.0, 0.0, -2.748], [0.0, 4.176, -2.748], [0.0, 8.351, -2.748], [-2.088, 12.527, -1.374], [-6.264, 8.351, -1.374], [-6.264, 12.527, -1.374], [2.088, 8.351, -1.374], [-2.088, 4.176, -1.374], [-2.088, 8.351, -1.374], [-2.088, 10.439, 0.0], [-6.264, 6.264, 0.0], [-6.264, 10.439, 0.0], [2.088, 6.264, 0.0], [2.088, 10.439, 0.0], [-2.088, 6.264, 0.0], [0.0, 10.439, 1.579], [-4.176, 6.264, 1.579], [-4.176, 10.439, 1.579], [-4.176, 14.615, 1.579], [0.0, 2.088, 1.579], [0.0, 6.264, 1.579], [-4.176, 4.176, 3.158], [-4.176, 8.351, 3.158], [-4.176, 12.527, 3.158], [0.0, 0.0, 3.158], [0.0, 4.176, 3.158], [0.0, 8.351, 3.158], [-2.088, 12.527, 4.531], [-6.264, 8.351, 4.531], [-6.264, 12.527, 4.531], [2.088, 8.351, 4.531], [-2.088, 4.176, 4.531], [-2.088, 8.351, 4.531], [-2.127, 10.406, 5.974], [-6.272, 6.264, 5.825], [-6.201, 10.399, 5.977], [2.073, 6.27, 5.801], [2.119, 10.47, 6.001], [-2.076, 6.273, 5.927], [-4.206, 14.802, 7.276], [-4.16, 10.267, 7.724], [0.1, 6.567, 7.559], [-0.06, 10.421, 7.603], [0.08, 1.847, 7.583], [-4.238, 6.538, 7.448], [-0.639, 12.652, 8.944], [-4.257, 12.668, 8.81], [0.304, 4.233, 8.844], [-2.194, 5.957, 9.509], [-3.873, 8.725, 10.094], [0.295, 8.65, 9.666], [2.76, 11.15, 10.05], [-2.483, 13.912, 10.024], [-4.376, 16.269, 9.909], [-6.109, 13.364, 10.294], [-0.404, 5.829, 11.557], [-2.824, 10.61, 11.446], [-6.287, 9.018, 11.291], [0.584, 12.301, 11.16], [0.87, 3.168, 12.109], [-5.022, 6.496, 12.103], [-1.6, 8.221, 12.229], [-4.068, 13.025, 12.19], [1.699, 9.756, 12.268], [1.446, 6.437, 13.426], [-1.119, 11.428, 13.453], [-2.037, 4.749, 13.466], [-4.552, 9.738, 13.491], [-3.677, 16.456, 13.528], [-3.241, 7.192, 14.482], [-5.74, 12.172, 14.493], [-2.348, 13.862, 14.477], [-0.694, 2.203, 14.497], [0.124, 8.845, 14.531], [-4.661, 14.276, 15.153], [0.324, 4.318, 15.162], [-2.184, 9.294, 15.187], [-5.533, 7.614, 15.186], [1.169, 10.954, 15.174], [2.456, 8.398, 16.303], [-4.236, 5.056, 16.313], [-6.757, 10.068, 16.326], [-0.903, 6.737, 16.31], [-3.404, 11.741, 16.302], [-6.32, 13.41, 17.433], [-0.476, 10.067, 17.445], [-2.986, 15.073, 17.442], [-1.311, 3.394, 17.439], [-3.828, 8.396, 17.447], [0.755, 7.63, 18.569], [-1.767, 12.645, 18.577], [-8.455, 9.3, 18.587], [-2.601, 5.959, 18.579], [-5.109, 10.97, 18.576], [-5.293, 15.531, 19.208], [0.545, 12.188, 19.2], [-6.138, 8.844, 19.21], [-0.277, 5.514, 19.197], [-2.796, 10.523, 19.188], [1.739, 9.746, 20.339], [-4.912, 6.409, 20.341], [0.926, 3.07, 20.326], [-1.546, 8.091, 20.288], [-4.088, 13.102, 20.318], [1.367, 6.434, 21.488], [-1.199, 11.429, 21.47], [-3.675, 16.426, 21.488], [-1.985, 4.742, 21.467], [-4.484, 9.757, 21.467]]}, "structure_relaxed_in_r2scan": {"lattice_angstrom": [[4.176, 8.351, 0.0], [-8.351, 8.351, 0.0], [3.632, 2.763, 40.437]], "species": ["Si", "Si", "Si", "Si", "Si", "Si", "Si", "Si", "Si", "Si", "Gd", "Gd", "Gd", "Gd", "Gd", "Ga", "Gd", "As", "Gd", "As", "As", "As", "As", "As", "Gd", "Gd", "Ga", "Gd", "Ga", "Ga", "Gd", "Ga", "Sb", "Sb", "Sb", "Sb", "Sb", "Sb", "Ga", "Ga", "Ga", "Ga", "Ga", "Ga", "As", "As", "As", "As", "As", "As", "Ga", "Ga", "Ga", "Ga", "Ga", "Ga", "Sb", "Sb", "Sb", "Sb", "Sb", "Sb", "Ga", "Ga", "Ga", "Ga", "Ga", "Ga", "As", "As", "As", "As", "As", "As", "Ga", "Ga", "Ga", "Ga", "Ga", "Ga", "Sb", "Sb", "Sb", "Sb", "Sb", "Sb", "Ga", "Ga", "Ga", "Ga", "Ga", "Ga", "As", "As", "As", "As", "As", "As", "Ga", "Ga", "Ga", "Ga", "Ga", "Ga", "Sb", "Sb", "Sb", "Sb", "Sb", "Sb", "Ga", "Ga", "Ga", "Gd", "Ga", "Ga", "Ga", "As", "Gd", "As", "As", "As", "As", "As", "Gd", "Gd", "Gd", "Gd", "Gd", "Gd", "Gd", "Gd", "Gd", "Gd", "Si", "Si", "Si", "Si", "Si", "Si", "Si", "Si", "Si", "Si", "Gd", "Gd", "Gd", "Gd", "Gd", "Gd", "Gd", "Gd", "Gd", "Gd", "Si", "Si", "Si", "Si", "Si", "Si", "Si", "Si", "Si", "Si", "Gd", "Gd", "Gd", "Gd", "Gd", "Gd", "Gd", "Gd", "Gd", "Gd"], "cartesian_positions_angstrom": [[-0.163, 7.716, -17.755], [-0.931, 1.129, -17.66], [-6.059, 11.166, -17.664], [-2.653, 12.817, -17.734], [-3.467, 6.026, -17.611], [-5.769, 6.508, -17.18], [-2.575, 8.195, -17.042], [0.916, 9.889, -17.185], [-4.912, 13.245, -16.938], [0.067, 3.18, -16.832], [2.102, 7.407, -15.935], [-3.701, 10.751, -16.032], [-6.986, 8.87, -15.805], [-1.173, 5.728, -15.598], [-0.438, 12.34, -15.809], [-0.737, 9.015, -15.529], [-3.372, 8.203, -14.036], [1.188, 5.701, -13.876], [-4.26, 13.54, -13.75], [-2.173, 11.094, -13.636], [-5.493, 10.325, -13.73], [-5.736, 6.457, -14.191], [-0.59, 0.065, -13.695], [-2.504, 3.758, -13.842], [0.157, 2.996, -13.527], [0.915, 9.47, -13.084], [-2.038, 6.761, -11.958], [-6.583, 8.179, -12.024], [-2.086, 9.573, -11.584], [1.87, 5.389, -11.522], [-0.543, 12.951, -12.286], [-6.086, 11.261, -11.363], [-0.236, 2.1, -10.462], [-4.093, 14.424, -10.491], [-4.229, 6.571, -10.162], [0.118, 10.425, -10.258], [-4.051, 10.417, -10.026], [-0.159, 6.243, -10.168], [4.157, 8.302, -8.871], [-0.074, 4.08, -8.661], [-4.202, 4.28, -8.717], [-4.104, 12.588, -8.585], [0.03, 8.355, -8.601], [-4.194, 8.426, -8.374], [-2.043, 12.582, -7.24], [-6.37, 8.364, -7.264], [-6.278, 12.533, -7.324], [2.147, 8.324, -7.32], [-2.137, 4.152, -7.284], [-2.04, 8.369, -7.186], [-2.077, 10.476, -5.872], [-6.268, 6.3, -5.878], [-6.278, 10.47, -5.907], [2.088, 6.246, -5.915], [2.086, 10.415, -5.914], [-2.083, 6.237, -5.885], [0.0, 10.439, -4.326], [-4.176, 6.264, -4.326], [-4.176, 10.439, -4.326], [-4.176, 14.615, -4.326], [0.0, 2.088, -4.326], [0.0, 6.264, -4.326], [-4.176, 4.176, -2.748], [-4.176, 8.351, -2.748], [-4.176, 12.527, -2.748], [0.0, 0.0, -2.748], [0.0, 4.176, -2.748], [0.0, 8.351, -2.748], [-2.088, 12.527, -1.374], [-6.264, 8.351, -1.374], [-6.264, 12.527, -1.374], [2.088, 8.351, -1.374], [-2.088, 4.176, -1.374], [-2.088, 8.351, -1.374], [-2.088, 10.439, 0.0], [-6.264, 6.264, 0.0], [-6.264, 10.439, 0.0], [2.088, 6.264, 0.0], [2.088, 10.439, 0.0], [-2.088, 6.264, 0.0], [0.0, 10.439, 1.579], [-4.176, 6.264, 1.579], [-4.176, 10.439, 1.579], [-4.176, 14.615, 1.579], [0.0, 2.088, 1.579], [0.0, 6.264, 1.579], [-4.176, 4.176, 3.158], [-4.176, 8.351, 3.158], [-4.176, 12.527, 3.158], [0.0, 0.0, 3.158], [0.0, 4.176, 3.158], [0.0, 8.351, 3.158], [-2.088, 12.527, 4.531], [-6.264, 8.351, 4.531], [-6.264, 12.527, 4.531], [2.088, 8.351, 4.531], [-2.088, 4.176, 4.531], [-2.088, 8.351, 4.531], [-2.151, 10.412, 5.963], [-6.268, 6.263, 5.799], [-6.195, 10.402, 5.963], [2.087, 6.265, 5.806], [2.107, 10.472, 5.99], [-2.077, 6.271, 5.921], [-4.179, 14.771, 7.284], [-4.173, 10.277, 7.722], [0.11, 6.561, 7.529], [-0.08, 10.381, 7.556], [0.083, 1.859, 7.547], [-4.247, 6.533, 7.411], [-0.577, 12.619, 8.844], [-4.238, 12.659, 8.844], [0.313, 4.224, 8.826], [-2.194, 5.927, 9.471], [-3.878, 8.699, 10.046], [0.396, 8.629, 9.607], [2.836, 11.076, 10.025], [-2.381, 13.782, 10.047], [-4.455, 16.308, 9.876], [-6.141, 13.439, 10.262], [-0.392, 5.91, 11.522], [-2.904, 10.63, 11.372], [-6.273, 8.996, 11.23], [0.648, 12.248, 11.103], [0.885, 3.202, 12.088], [-4.985, 6.538, 12.122], [-1.608, 8.268, 12.234], [-4.091, 13.098, 12.189], [1.706, 9.738, 12.278], [1.445, 6.454, 13.439], [-1.132, 11.47, 13.387], [-2.037, 4.779, 13.444], [-4.56, 9.78, 13.501], [-3.655, 16.489, 13.51], [-3.226, 7.223, 14.522], [-5.744, 12.209, 14.535], [-2.351, 13.88, 14.515], [-0.699, 2.233, 14.528], [0.124, 8.866, 14.566], [-4.646, 14.299, 15.185], [0.313, 4.339, 15.182], [-2.179, 9.324, 15.182], [-5.528, 7.633, 15.204], [1.159, 10.981, 15.182], [2.462, 8.424, 16.341], [-4.225, 5.075, 16.349], [-6.75, 10.09, 16.37], [-0.904, 6.756, 16.359], [-3.4, 11.752, 16.35], [-6.317, 13.434, 17.477], [-0.473, 10.089, 17.495], [-2.98, 15.094, 17.493], [-1.312, 3.404, 17.495], [-3.818, 8.42, 17.497], [0.752, 7.647, 18.643], [-1.761, 12.661, 18.649], [-8.452, 9.316, 18.67], [-2.6, 5.974, 18.654], [-5.105, 10.99, 18.652], [-5.295, 15.55, 19.278], [0.547, 12.213, 19.281], [-6.138, 8.869, 19.289], [-0.279, 5.535, 19.276], [-2.794, 10.549, 19.264], [1.739, 9.772, 20.441], [-4.921, 6.431, 20.445], [0.937, 3.089, 20.426], [-1.55, 8.113, 20.39], [-4.082, 13.128, 20.424], [1.372, 6.448, 21.585], [-1.207, 11.469, 21.597], [-3.684, 16.425, 21.599], [-1.977, 4.774, 21.592], [-4.493, 9.796, 21.573]]}}, {"contact_face": "(100)", "contact_strains_percent": [2.6, 2.0], "area_angstrom2": 69.7, "formula": "As20Ga34Gd32Sb16Si24", "electron_barrier_eV": -0.04, "hole_barrier_eV": 0.45, "interface_energy_J_per_m2": -0.17, "rough_electron_barriers_at_the_semiconductors_upper_and_lower_faces_from_the_field_in_its_middle_eV": [-0.28, 0.21], "k_mesh": [4, 2, 1], "largest_force_eV_per_angstrom": 0.085, "relaxation_settled": true, "thickest_mixed_layer_angstrom": 2.2, "contact_atoms": 56, "contact_atoms_over_3.6_angstrom_from_the_semiconductors": 42, "structure_from_the_learned_potential": {"lattice_angstrom": [[4.176, 4.176, 0.0], [-8.351, 8.351, 0.0], [1.726, -2.027, 44.168]], "species": ["Si", "Si", "Si", "Si", "Si", "Si", "Gd", "Gd", "Gd", "Gd", "Gd", "Gd", "As", "As", "As", "As", "Gd", "Ga", "Ga", "Ga", "Ga", "Sb", "Sb", "Sb", "Sb", "Ga", "Ga", "Ga", "Ga", "As", "As", "As", "As", "Ga", "Ga", "Ga", "Ga", "Sb", "Sb", "Sb", "Sb", "Ga", "Ga", "Ga", "Ga", "As", "As", "As", "As", "Ga", "Ga", "Ga", "Ga", "Sb", "Sb", "Sb", "Sb", "Ga", "Ga", "Ga", "Ga", "As", "As", "As", "As", "Ga", "Ga", "Ga", "Ga", "Sb", "Sb", "Sb", "Sb", "Ga", "Ga", "Ga", "Ga", "Gd", "As", "As", "Ga", "Ga", "As", "As", "Gd", "Gd", "Gd", "Gd", "Gd", "Gd", "Si", "Si", "Si", "Si", "Si", "Si", "Gd", "Gd", "Gd", "Gd", "Gd", "Gd", "Si", "Si", "Si", "Si", "Si", "Si", "Gd", "Gd", "Gd", "Gd", "Gd", "Gd", "Si", "Si", "Si", "Si", "Si", "Si", "Gd", "Gd", "Gd", "Gd", "Gd", "Gd"], "cartesian_positions_angstrom": [[-2.993, 5.606, -17.764], [-0.166, 2.78, -17.719], [-5.798, 8.366, -17.676], [-0.49, 5.189, -17.151], [-3.418, 8.069, -17.088], [2.257, 2.433, -16.97], [-2.662, 3.15, -16.227], [-5.415, 5.84, -16.013], [0.098, 0.354, -15.984], [-2.023, 6.573, -15.1], [0.742, 3.762, -14.716], [-4.692, 9.376, -14.644], [-1.569, 1.695, -14.124], [-6.704, 7.462, -14.019], [-1.288, 4.776, -13.127], [-2.262, 8.495, -13.115], [0.527, 7.568, -12.868], [2.087, 2.439, -12.154], [-2.292, 10.569, -11.839], [2.272, 4.961, -11.78], [-2.122, 6.505, -11.601], [0.055, 2.004, -10.402], [-4.324, 6.274, -10.249], [-4.349, 10.49, -10.254], [0.163, 6.256, -10.178], [-0.036, 4.052, -8.722], [-4.198, 8.389, -8.672], [0.049, 0.045, -8.665], [-4.152, 4.188, -8.604], [-2.099, 8.36, -7.297], [-6.254, 8.348, -7.263], [2.083, 4.177, -7.329], [-2.067, 4.193, -7.27], [-2.083, 6.283, -5.9], [-6.264, 6.268, -5.899], [-6.261, 10.461, -5.914], [2.08, 6.247, -5.917], [0.0, 6.264, -4.326], [-4.176, 6.264, -4.326], [-4.176, 10.439, -4.326], [0.0, 2.088, -4.326], [-4.176, 4.176, -2.748], [-4.176, 8.351, -2.748], [0.0, 0.0, -2.748], [0.0, 4.176, -2.748], [-2.088, 8.351, -1.374], [-6.264, 8.351, -1.374], [2.088, 4.176, -1.374], [-2.088, 4.176, -1.374], [-2.088, 6.264, 0.0], [-6.264, 6.264, 0.0], [-6.264, 10.439, 0.0], [2.088, 6.264, 0.0], [0.0, 6.264, 1.579], [-4.176, 6.264, 1.579], [-4.176, 10.439, 1.579], [0.0, 2.088, 1.579], [-4.176, 4.176, 3.158], [-4.176, 8.351, 3.158], [0.0, 0.0, 3.158], [0.0, 4.176, 3.158], [-2.088, 8.351, 4.531], [-6.264, 8.351, 4.531], [2.088, 4.176, 4.531], [-2.088, 4.176, 4.531], [-2.188, 6.274, 5.845], [-6.233, 6.287, 5.939], [-6.206, 10.415, 5.946], [2.058, 6.255, 5.865], [-0.087, 6.265, 7.319], [-0.006, 1.867, 7.498], [-4.162, 6.298, 7.577], [-4.113, 10.567, 7.688], [-0.044, 4.148, 8.787], [-4.078, 4.096, 8.973], [-3.838, 8.336, 9.244], [3.99, 4.283, 9.649], [-6.257, 10.37, 9.935], [-2.015, 3.751, 10.214], [-1.775, 8.307, 10.57], [0.918, 5.219, 10.768], [-1.646, 5.884, 11.494], [-4.813, 8.554, 11.6], [0.989, 3.066, 12.137], [-2.485, 10.655, 12.361], [-0.954, 1.014, 12.512], [-3.751, 3.761, 12.452], [-3.062, 7.348, 13.634], [-5.766, 10.052, 13.847], [-0.296, 4.68, 13.863], [-7.854, 8.011, 14.681], [-5.083, 5.35, 14.64], [-2.292, 2.523, 14.729], [-3.295, 9.772, 15.337], [-0.578, 7.128, 15.358], [2.25, 4.274, 15.406], [-5.398, 7.735, 16.454], [0.158, 2.18, 16.464], [-2.651, 4.997, 16.452], [-1.923, 8.468, 17.595], [-4.704, 11.21, 17.569], [0.835, 5.68, 17.575], [-4.046, 6.338, 18.662], [-6.83, 9.111, 18.662], [-1.268, 3.555, 18.663], [-4.396, 8.769, 19.262], [1.175, 3.205, 19.256], [-1.613, 5.994, 19.262], [-6.514, 6.652, 20.341], [-0.944, 1.088, 20.345], [-3.73, 3.874, 20.345], [-3.033, 7.353, 21.479], [-5.812, 10.134, 21.479], [-0.249, 4.573, 21.479], [-5.095, 5.294, 22.56], [-7.868, 8.067, 22.556], [-2.316, 2.508, 22.559], [-3.342, 9.807, 23.168], [2.217, 4.244, 23.157], [-0.581, 7.045, 23.169], [-5.392, 7.751, 24.245], [0.16, 2.175, 24.228], [-2.645, 4.995, 24.239], [-1.93, 8.473, 25.407], [-4.688, 11.216, 25.357], [0.83, 5.676, 25.367]]}, "structure_relaxed_in_r2scan": {"lattice_angstrom": [[4.176, 4.176, 0.0], [-8.351, 8.351, 0.0], [1.711, -2.023, 44.295]], "species": ["Si", "Si", "Si", "Si", "Si", "Si", "Gd", "Gd", "Gd", "Gd", "Gd", "Gd", "As", "As", "As", "As", "Gd", "Ga", "Ga", "Ga", "Ga", "Sb", "Sb", "Sb", "Sb", "Ga", "Ga", "Ga", "Ga", "As", "As", "As", "As", "Ga", "Ga", "Ga", "Ga", "Sb", "Sb", "Sb", "Sb", "Ga", "Ga", "Ga", "Ga", "As", "As", "As", "As", "Ga", "Ga", "Ga", "Ga", "Sb", "Sb", "Sb", "Sb", "Ga", "Ga", "Ga", "Ga", "As", "As", "As", "As", "Ga", "Ga", "Ga", "Ga", "Sb", "Sb", "Sb", "Sb", "Ga", "Ga", "Ga", "Ga", "Gd", "As", "As", "Ga", "Ga", "As", "As", "Gd", "Gd", "Gd", "Gd", "Gd", "Gd", "Si", "Si", "Si", "Si", "Si", "Si", "Gd", "Gd", "Gd", "Gd", "Gd", "Gd", "Si", "Si", "Si", "Si", "Si", "Si", "Gd", "Gd", "Gd", "Gd", "Gd", "Gd", "Si", "Si", "Si", "Si", "Si", "Si", "Gd", "Gd", "Gd", "Gd", "Gd", "Gd"], "cartesian_positions_angstrom": [[-2.987, 5.604, -17.784], [-0.194, 2.79, -17.737], [-5.766, 8.342, -17.69], [-0.483, 5.203, -17.167], [-3.383, 8.05, -17.105], [2.246, 2.42, -17.024], [-2.675, 3.151, -16.189], [-5.401, 5.803, -15.96], [0.09, 0.332, -16.018], [-2.024, 6.537, -15.052], [0.727, 3.757, -14.724], [-4.717, 9.402, -14.628], [-1.543, 1.632, -14.074], [-6.703, 7.487, -13.992], [-1.236, 4.767, -13.045], [-2.285, 8.532, -13.116], [0.539, 7.56, -12.89], [2.077, 2.45, -12.12], [-2.266, 10.589, -11.805], [2.236, 4.96, -11.705], [-2.135, 6.535, -11.634], [0.056, 1.996, -10.38], [-4.295, 6.287, -10.238], [-4.348, 10.497, -10.241], [0.118, 6.241, -10.175], [-0.06, 4.039, -8.71], [-4.197, 8.404, -8.668], [0.056, 0.036, -8.649], [-4.146, 4.186, -8.616], [-2.096, 8.359, -7.3], [-6.246, 8.352, -7.246], [2.075, 4.178, -7.33], [-2.078, 4.188, -7.255], [-2.083, 6.284, -5.903], [-6.26, 6.263, -5.901], [-6.262, 10.464, -5.916], [2.077, 6.241, -5.917], [0.0, 6.264, -4.326], [-4.176, 6.264, -4.326], [-4.176, 10.439, -4.326], [0.0, 2.088, -4.326], [-4.176, 4.176, -2.748], [-4.176, 8.351, -2.748], [0.0, 0.0, -2.748], [0.0, 4.176, -2.748], [-2.088, 8.351, -1.374], [-6.264, 8.351, -1.374], [2.088, 4.176, -1.374], [-2.088, 4.176, -1.374], [-2.088, 6.264, 0.0], [-6.264, 6.264, 0.0], [-6.264, 10.439, 0.0], [2.088, 6.264, 0.0], [0.0, 6.264, 1.579], [-4.176, 6.264, 1.579], [-4.176, 10.439, 1.579], [0.0, 2.088, 1.579], [-4.176, 4.176, 3.158], [-4.176, 8.351, 3.158], [0.0, 0.0, 3.158], [0.0, 4.176, 3.158], [-2.088, 8.351, 4.531], [-6.264, 8.351, 4.531], [2.088, 4.176, 4.531], [-2.088, 4.176, 4.531], [-2.18, 6.278, 5.842], [-6.229, 6.285, 5.939], [-6.196, 10.414, 5.962], [2.07, 6.256, 5.859], [-0.079, 6.272, 7.302], [-0.019, 1.858, 7.456], [-4.155, 6.297, 7.579], [-4.088, 10.596, 7.668], [-0.064, 4.142, 8.747], [-4.07, 4.087, 8.987], [-3.841, 8.352, 9.225], [3.956, 4.293, 9.648], [-6.262, 10.349, 9.867], [-2.001, 3.698, 10.196], [-1.79, 8.254, 10.554], [0.95, 5.169, 10.692], [-1.645, 5.861, 11.425], [-4.835, 8.548, 11.568], [0.999, 3.062, 12.063], [-2.513, 10.682, 12.313], [-0.958, 1.018, 12.496], [-3.727, 3.774, 12.45], [-3.017, 7.341, 13.561], [-5.766, 10.057, 13.801], [-0.33, 4.667, 13.797], [-7.883, 8.036, 14.668], [-5.058, 5.354, 14.653], [-2.297, 2.516, 14.722], [-3.284, 9.774, 15.316], [-0.572, 7.118, 15.338], [2.238, 4.268, 15.387], [-5.396, 7.752, 16.436], [0.171, 2.184, 16.475], [-2.629, 5.016, 16.445], [-1.907, 8.481, 17.576], [-4.696, 11.228, 17.555], [0.865, 5.701, 17.568], [-4.055, 6.338, 18.682], [-6.835, 9.105, 18.679], [-1.267, 3.557, 18.678], [-4.398, 8.767, 19.256], [1.174, 3.201, 19.262], [-1.61, 5.998, 19.263], [-6.528, 6.638, 20.379], [-0.952, 1.08, 20.371], [-3.737, 3.86, 20.376], [-3.051, 7.342, 21.5], [-5.83, 10.118, 21.506], [-0.259, 4.555, 21.511], [-5.09, 5.296, 22.623], [-7.865, 8.076, 22.62], [-2.309, 2.514, 22.618], [-3.349, 9.803, 23.206], [2.22, 4.244, 23.198], [-0.579, 7.041, 23.206], [-5.386, 7.757, 24.339], [0.178, 2.198, 24.306], [-2.628, 5.002, 24.317], [-1.922, 8.486, 25.472], [-4.664, 11.222, 25.434], [0.856, 5.695, 25.428]]}}], "notes_on_the_results": {"notes": ["in cell 1 the two interfaces together are rich in the semiconductor's anions, as the search could choose among a face's endings and add atoms; a real contact with fewer to draw on could have another barrier", "at electron barriers under 0.19 eV the Fermi level is inside r²SCAN's own conduction band, whose electrons may hold the barrier up", "in all of its cells the two crystals have mixed, so the interface isn't abrupt: the barrier there is that of the mixed layer found, and not of the contact's own crystal and face, and the interface energy includes the heat of that reaction, as far as this thin cell and short search let it go", "the search could add or remove atoms at the chemical potentials given, as if from a reservoir, and the interface energy includes what that gained; had the two crystals been their only source, with pure elements left over or the alloy's proportions shifted, the same cells would give 0.80 J/m², or less if those elements reacted in turn", "along (001) this ordered alloy is a stack of pure planes, and the search tried only three of each face's four endings, so which parent compound's layer meets the contact, and a surplus of up to a plane, may come from that limit or from only a slight preference"]}, "run_times": ["structure search with the learned potential PET-MAD, 2 runs (126 to 174 atoms): 733 to 1,056 s each on 16 vCPUs (AMD EPYC).", "r²SCAN relaxation in our DFT code, 2 runs (126 to 174 atoms): 1,114 to 2,619 s each on 16 vCPUs (AMD EPYC, Intel Xeon).", "r²SCAN single point in our DFT code (174 atoms): 429 s on 60 vCPUs (Intel Xeon).", "r²SCAN single point in our DFT code (126 atoms): 813 s on 16 vCPUs (Intel Xeon)."]}